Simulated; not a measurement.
{"formula": "LaNi2RuB", "space_group": "P4/mmm", "property": "optical response and colour of a metal", "method": {"name": "r²SCAN", "program": "dft", "known_error": "In our tests on 21 metals, its reflectance near 633 nm missed the measured one by 4 percentage points in the median, but by 19 to 28 in copper, TiN and AuAl₂, and in an earlier test by 38 in VN."}, "notes": ["The spectrum is that of independent particles, without local fields or spin–orbit coupling. The free electrons' damping isn't calculated, but taken as 0.1 eV. The transitions between bands are smeared by 0.1 eV, and their lifetimes, which would smooth peaks and dips, are left out.", "A reflectance is a flat surface's at normal incidence, and the colour is that of its mirror reflection in daylight. They and ε are means over polarisations. The film is free-standing and has that mean ε, and the sunlight is AM1.5G. The sphere is far smaller than the wavelength, and a value for a range is a mean over photon energy.", "r²SCAN misplaces the f levels of La, so the transitions from or to them are unreliable.", "The lowest plasmon is taken as the first energy at which ε₁ rises through zero with an ε₂ under 2, or under 5 if that zero is sharp. The strongest peak of energy loss can lie far higher."], "values": {"unscreened_plasma_energy_of_free_electrons_eV": 3.2, "least_unscreened_plasma_energy_over_polarisations_eV": 2.46, "polarisation_of_plasmon_and_onset": "along c", "lowest_plasmon_eV": 6.84, "interband_onset_eV": null, "reflectance_percent": {"450 nm": 54, "550 nm": 54, "633 nm": 53, "650 nm": 52}, "permittivity_at_633_nm": {"ε1": 13, "ε2": 24}, "interband_ε2": {"0.5 eV": 21, "0.75 eV": 26, "1 eV": 27, "1.25 eV": 27, "1.5 eV": 26, "2 eV": 26, "3 eV": 17, "5 eV": 10}, "colour_CIELAB": {"L*": 79, "a*": 0, "b*": 1, "C*": 1}, "sunlight_absorbed_by_an_opaque_piece_percent": 46, "daylight_through_a_10_nm_film_percent": 17, "width_of_hyperbolic_range_eV": 0.0, "absorption_of_a_small_sphere_in_water_um2_per_um3": {"400 to 700 nm": 11, "700 to 1350 nm": 3.8}, "mean_interband_ε2_from_800_to_2500_nm": 26}, "structure": {"cell": {"a": 4.096, "c": 4.208}, "sites": [["La", "1a", 0, 0, 0], ["Ni", "2e", 0, 0.5, 0.5], ["Ru", "1c", 0.5, 0.5, 0], ["B", "1d", 0.5, 0.5, 0.5]], "relaxed_in": "r²SCAN", "starting_structure": "a calculated one from the Alexandria database"}, "ground_state": {"method": "r²SCAN", "program": "dft", "energy_above_hull_meV_per_atom": 114, "magnetic_order": "none"}, "notes_on_the_results": {"notes": ["The free electrons' plasma energy is 3.20 eV (2.5 across c and 4.3 along c). The plasmon is given for light polarised along c, where the crystal conducts best. That polarisation's ε₁ first rises through zero at 0.66 eV, but with an ε₂ of 39 that is too damped to count as a plasmon. The lowest zero that is sharp, or has little loss, is the plasmon at 6.84 eV. By axis, the lowest plasmons are: none under 8 eV (a zero at 0.38 eV is too damped) across c and 6.84 eV (a zero at 0.66 eV is too damped) along c.", "Up to 8 eV, the mean ε₂ of the transitions between bands has local peaks of 28 at 1.3 eV, 27 at 2.1 eV, 11 at 5.2 eV and 9.5 at 7.2 eV. For light polarised along c, the ε₂ of the transitions between bands is already over 1 at 0.3 eV, the lowest energy that is looked at, so no onset is given. A clear window, in which it stays under 1 just above the plasmon, is looked for only where the plasmon lies under 5 eV.", "The absorption of a small sphere of it in water has no strong, clear peak between 0.5 and 5 eV, but rises to 44 μm² per μm³ by 5 eV. The sphere's plasmon needs ε₁ near −3.5 and a small ε₂.", "From 2.27 eV to 2.67 eV, ε₁ is negative for one polarisation and positive for another, and that is the widest of several such stretches. But to count as hyperbolic it has to be larger in size than ε₂ in both, and no such range is 0.05 eV wide. Within that stretch it comes nearest at 2.48 eV, where ε is 7.4 + 25i across c and −2.6 + 20i along c."]}, "run_times": {"this_property": ["r²SCAN single point with independent-particle optics (5 atoms, 810 k-points, 405-point k-mesh for the optics, 85 bands, k·p interpolation between the k-points): 80 s on 4 vCPUs (Intel Xeon)."]}}